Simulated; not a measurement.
{"formula": "Rb2KAuO2", "space_group": "Pnnm", "property": "Mössbauer parameters", "of": {"nucleus": "197Au"}, "method": {"name": "r²SCAN+rVV10", "program": "dft", "known_error": "Those of linear gold(I) were 11 to 38% too small, and those of square-planar gold(III) up to 1.9 mm/s off, most of all where the measured one is near zero."}, "notes": ["Spin–orbit coupling is left out, which can move the gradients at and beside Au. In our tests it moved some heavy elements' by next to nothing, and Bi's in Bi₂Se₃ by over half.", "The line was fitted to shifts from −1.47 to +2.45 mm/s, so one outside that range may be further off.", "The remaining notes are on the crystal's structure and ground state.", "In our tests on compounds of Rh, Ir, Pd, Pt or Au with oxygen or a halogen, the gap in r²SCAN+rVV10 was typically 30 to 50% narrower than HSE06's, which may itself be too wide.", "With spin–orbit coupling a gap in r²SCAN+rVV10 is usually too narrow, so it needn't be nearer the real one than the gap without."], "structure": {"cell": {"a": 6.027, "b": 10.958, "c": 4.225}, "sites": [["Rb", "4g", 0.3731, 0.2472, 0], ["K", "2a", 0, 0, 0], ["Au", "2c", 0, 0.5, 0], ["O", "4g", 0.2671, 0.6097, 0]], "relaxed_in": "r²SCAN+rVV10", "starting_structure": "a calculated one, made by putting other elements into a structure from the Materials Project or the Crystallography Open Database and relaxing it with the learned potential PET-OMat"}, "values": {"sites": {"Au": {"isomer_shift_mm_per_s": null, "quadrupole_splitting_mm_per_s": -6.01, "Vzz_1e21_V_per_m2": -56.6, "asymmetry": 0.1, "Vzz_axis": "towards a neighbouring O"}}}, "ground_state": {"method": "r²SCAN+rVV10", "program": "dft", "energy_above_hull_meV_per_atom": 36, "magnetic_order": "none"}, "notes_on_the_results": {"notes": ["The parameters are for atoms at rest. Velocities are for the γ ray of 77.3 keV. The splitting has the sign of eQVzz, for the ground level's tabulated quadrupole moment Q of +547 mb (Stone, IAEA, INDC(NDS)-0833, 2021).", "At Au the isomer shift comes out as +4.43 mm/s.", "By Löwdin's projections in the DFT code, Au's d orbitals hold 9.51 electrons, and dxy + dx²−y² − (dxz + dyz)/2 − dz² is +0.45, with z along the axis of Vzz. These counts move charge from anions to cations, so they compare only between sites with like neighbours, and to about 0.03 electron. A positive imbalance makes Vzz more positive, but uneven p orbitals, which aren't counted, often outweigh it.", "The isomer shift is against a source in Pt, from the density at the nucleus by a straight line that is fitted to the measured shifts of 12 sites. It misses those by nearly a fifth of their range, so the shift isn't given as a value."]}, "run_times": {"this_property": ["r²SCAN+rVV10 single point with electric field gradients (12 atoms, 140 k-points): 30 s on 4 vCPUs (Intel Xeon).", "r²SCAN+rVV10 single point (12 atoms, 140 k-points): 39 s on 4 vCPUs (Intel Xeon).", "Together these used 4.6 vCPU-minutes."]}}